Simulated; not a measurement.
{"formula": "Bi2Cu2ScO4Te2", "space_group": "I4/mmm", "property": "plasma frequency and Fermi velocity", "method": {"name": "r²SCAN+rVV10", "program": "The DFT code and BoltzTraP2 26.3.1", "known_error": "In our tests on 28 metals, its plasma frequencies missed the measured ones by 13% in the median and were mostly too high, most of all in the magnets Fe and FeSn, at 1.7 and 2.6 times the measured."}, "notes": ["BoltzTraP2 interpolated the bands from 273 irreducible k-points. The sums over the Fermi surface are at 300 K, without spin–orbit coupling. The plasma frequency is Drude's, unscreened. All electrons are taken to have one mean free path λ, which isn't calculated. Correlations that make electrons heavier are left out."], "values": {"plasma_frequency_eV": 2.8, "rms_fermi_velocity_1e5_m_per_s": 5.71, "resistivity_times_mean_free_path_1e-16_ohm_m2": 37.5, "lowest_plasma_frequency_eV": 0.61, "highest_plasma_frequency_eV": 3.4, "resistivity_times_mean_free_path_along_best_axis_1e-16_ohm_m2": 25.7, "resistivity_times_mean_free_path_along_worst_axis_1e-16_ohm_m2": 489}, "structure": {"cell": {"a": 3.806, "c": 26.287}, "sites": [["Bi", "4e", 0, 0, 0.4088], ["Cu", "4d", 0, 0.5, 0.25], ["Sc", "2a", 0, 0, 0], ["O", "8g", 0, 0.5, 0.0482], ["Te", "4e", 0, 0, 0.1833]], "relaxed_in": "r²SCAN+rVV10", "starting_structure": "a calculated one from the Alexandria database"}, "ground_state": {"method": "r²SCAN+rVV10", "program": "dft", "energy_above_hull_meV_per_atom": 25, "magnetic_order": "none"}, "notes_on_the_results": {"notes": ["The plasma frequency is 3.40 eV in the ab plane and 0.61 along c, with a root mean square of 2.80. On their own k-mesh, these sums have 0.16 states per eV and atom at the Fermi level.", "The resistivity times λ is 25.7 × 10⁻¹⁶ Ω m² in the ab plane and 489 along c, with a harmonic mean of 37.5.", "The remaining notes are on the crystal's structure and ground state.", "The ground state's Fermi level lies about 0.6 eV below a gap of about 0.4 eV, with 1 hole between them for every 11 atoms."]}, "run_times": {"this_property": ["r²SCAN+rVV10 single point with band energies, 5 runs (11 atoms, 256 k-points): from 7 s (bands at 51 k-points) to 22 s (bands at 320 k-points) on 16 vCPUs (AMD EPYC), summing to 73 s.", "BoltzTraP2, band interpolation and Boltzmann transport, 3 runs (11 atoms, 2 bands): from 3 s (51 irreducible k-points) to 3 s (273 irreducible k-points) on 4 vCPUs (AMD EPYC), summing to 9 s.", "Together these used 20 vCPU-minutes."]}}